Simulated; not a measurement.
{"formula": "MnZrF6", "space_group": "Fm-3m", "property": "refractive index and optical absorption", "method": {"name": "r²SCAN+U by independent particles, moved to HSE06's gap, without excitons, local fields, phonons or spin–orbit coupling", "program": "dft", "known_error": "We have no test on magnets, and in our tests on 54 other crystals with direct gaps over 1.2 eV, it missed the refractive index measured below the gap by 3% on average."}, "notes": ["In a magnet one shift for all transitions is crude, and those within an ion's own shell, which colour many such crystals, are missing.", "The onsets share the error of HSE06's gap. We have no test on such salts of divalent manganese, and in our tests on ten ionic halides without moments, to which it gave 4 to 6 eV, HSE06 was 1.1 to 2.6 eV narrower than the measured band gap.", "The remaining notes are on the crystal's structure and ground state.", "In our tests on five chlorides and bromides, the gap in r²SCAN with a U was up to 1.5 eV too narrow. We have tested no fluoride, whose gap may be several eV too narrow.", "r²SCAN+U can choose the wrong magnetic order, or give one to a crystal that really has none."], "structure": {"cell": {"a": 8.249}, "sites": [["Mn", "4a", 0, 0, 0], ["Zr", "4b", 0.5, 0.5, 0.5], ["F", "24e", 0.2559, 0, 0]], "relaxed_in": "r²SCAN+U (U = 1.7 eV on Mn)", "starting_structure": "a calculated one from the Materials Project"}, "values": {"refractive_index_at_long_wavelengths": 1.43, "electronic_permittivity": 2.04, "refractive_index_at_589_nm": 1.44, "abbe_number": 65, "onset_of_direct_absorption_at_1_per_μm_eV": 7.12, "onset_above_band_gap_eV": 1.22, "onset_of_direct_absorption_at_10_per_μm_eV": 7.15, "direct_absorption_at_589_nm_per_μm": 0, "efficiency_of_an_ideal_solar_cell_0.5_μm_thick_by_direct_absorption_percent": 0.0}, "ground_state": {"method": "r²SCAN+U", "program": "dft", "energy_above_hull_meV_per_atom": 17, "magnetic_order": "antiferromagnetic"}, "notes_on_the_results": {"notes": ["Every transition is moved up by 1.20 eV, which makes the least direct gap 5.94 eV, as in HSE06. The band gap in HSE06 is 5.90 eV, and without phonons nothing is absorbed between the two.", "The transition across r²SCAN+U's least direct gap is forbidden or nearly so: its Kane energy 2|p|²/m is under 0.01 eV. No transition at that point up to 3.0 eV higher has a mean Kane energy of 1 eV.", "Direct absorption that is under 1 per μm, but can still matter in a thick piece, begins at the least direct gap of 5.94 eV.", "Some polarisation reaches 1 per μm at 6.04 eV, and each has done so by 6.05 eV. But they don't all reach it at once until 7.12 eV.", "Up to 13 eV, the mean ε₂, smoothed by 0.1 eV, has peaks of 1.1 at 7.2 eV, 0.46 at 8.1 eV, 5.3 at 9.5 eV and 1.9 at 12.7 eV.", "The remaining notes are on the crystal's structure and ground state.", "The crystal lies 17 meV per atom above another structure of this formula, one from our own calculations in space group C2/m."]}, "run_times": {"this_property": ["HSE06 single point with band energies (16 atoms, 25 k-points, bands at 4 k-points, spin-polarised): 23 s on 16 vCPUs (AMD EPYC).", "r²SCAN+U single point with independent-particle optics, 2 runs (16 atoms, 256 k-points, spin-polarised): 26 s (1 k-point for the optics, 55 empty bands) and 7.5 min (77 empty bands, k·p interpolation between the k-points) on 16 vCPUs (AMD EPYC).", "Together these used 2.2 vCPU-hours."]}}